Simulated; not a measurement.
{"formula": "C10H10N4NiS4", "space_group": "C2/c", "property": "relaxed structure and formation energy", "method": {"name": "r²SCAN+rVV10", "program": "dft", "known_error": "On molecular and organic crystals with hydrogen in our tests, none with a Hubbard U, it put 14 formation energies 0.1 eV per atom below their measured enthalpies, and made volumes 5% too small, on average. Its competing phases and elements may have used any of our builds. Put on one zero, their energies agreed within 0.13 meV per atom in nine of ten, but about one magnetic run in fifty ended in another state."}, "notes": ["The hull is built from a list of measured and predicted phases of these elements, in the same method. Most of those were relaxed by a learned potential and then loosely by DFT, which in a few left the potential's cell as it was.", "In our tests the cohesive energies of 22 transition metals missed by 0.4 eV per atom on average, and a compound carries its elements' errors in proportion.", "The formation energy leaves out zero-point energy, which matters with so much hydrogen.", "The cohesive energy is relative to free atoms, and not to free molecules.", "An organic compound can lie far above the hull and still keep, since its bonds change only over high barriers.", "The groups are judged by their atoms' distances, and leave out bonds to metals.", "A label such as C1 counts that element's sites, in the structure's order.", "The formation energy is relative to ferromagnetic fcc Ni, graphite, N₂ molecules, H₂ molecules and orthorhombic S₈.", "Our list of phases has no other structure of this formula, so none was compared."], "caution": "Some of these results are doubtful; see the notes after them.", "structure": {"cell": {"a": 15.17, "b": 13.495, "c": 7.185, "beta": 104.61}, "sites": [["Ni", "4e", 0, 0.1739, 0.25], ["C", "8f", 0.0468, 0.3935, 0.2809], ["C", "8f", 0.0491, 0.0478, 0.7587], ["C", "8f", 0.0505, 0.2263, 0.7939], ["C", "8f", 0.0981, 0.4817, 0.3063], ["C", "8f", 0.1917, 0.1341, 0.7934], ["N", "8f", 0.0935, 0.1326, 0.7656], ["N", "8f", 0.1418, 0.4467, 0.824], ["H", "8f", 0.0663, 0.2405, 0.949], ["H", "8f", 0.0819, 0.2848, 0.7281], ["H", "8f", 0.2123, 0.2096, 0.7731], ["H", "8f", 0.2108, 0.0856, 0.6884], ["H", "8f", 0.2261, 0.108, 0.9378], ["S", "8f", 0.1037, 0.0629, 0.2736], ["S", "8f", 0.1052, 0.2823, 0.3253]], "relaxed_in": "r²SCAN+rVV10", "before_relaxation": {"source": "a measured one from the Crystallography Open Database", "space_group": "C2/c", "cell": {"a": 15.381, "b": 13.623, "c": 7.464, "beta": 106.16}, "sites": [["Ni", "4e", 0, 0.1684, 0.25], ["C", "8f", 0.0445, 0.3865, 0.2757], ["C", "8f", 0.0479, 0.0509, 0.7623], ["C", "8f", 0.0493, 0.2287, 0.7822], ["C", "8f", 0.0963, 0.477, 0.2963], ["C", "8f", 0.1899, 0.1402, 0.8029], ["N", "8f", 0.0911, 0.1333, 0.7746], ["N", "8f", 0.1381, 0.4522, 0.8172], ["H", "8f", 0.0678, 0.2521, 0.91], ["H", "8f", 0.0721, 0.2747, 0.707], ["H", "8f", 0.204, 0.2014, 0.7537], ["H", "8f", 0.2096, 0.0869, 0.7396], ["H", "8f", 0.2204, 0.1368, 0.9338], ["S", "8f", 0.1037, 0.0578, 0.2781], ["S", "8f", 0.1049, 0.2774, 0.3072]]}}, "values": {"formation_energy_eV_per_atom": 0.016, "energy_above_hull_meV_per_atom": 249, "cohesive_energy_eV_per_atom": 4.7, "band_gap_eV": 1.14, "gap_is_direct": false, "least_direct_gap_eV": 1.15, "density_g_per_cm3": 1.74, "volume_Å3_per_atom": 12.27, "magnetic_order": "none", "covalent_groups_of_non_metals_per_formula_unit": {"C4N2S2": 1, "C6H10N2S2": 1}, "dimensions_of_bonding": 0, "is_polar": false, "nearest_neighbours_Å": {"C–H": 1.09, "C–N": 1.16, "C–C": 1.38, "C–S": 1.7, "Ni–S": 2.13}, "neighbours": {"Ni": "4 S (2 at 2.13 and 2 at 2.15 Å) [NiS₄ square]", "C1": "2 C at 1.38 and 1.41 Å (122° apart) and 1 S at 1.73 Å", "C2": "1 N at 1.32 Å, 1 C at 1.46 Å (N–C–C 120°) and 1 S at 1.70 Å", "C3": "2 H at 1.09 and 1.10 Å (108° apart), 1 N at 1.46 Å and 1 C at 1.50 Å (N–C–C 113°)", "C4": "1 N at 1.16 Å and 1 C at 1.41 Å (N–C–C 178°)", "C5": "3 H (2 at 1.09 and 1 at 1.10 Å) and 1 N at 1.45 Å", "N1": "3 C (1 at 1.32, 1 at 1.45 and 1 at 1.46 Å)", "N2": "1 C at 1.16 Å", "H1, H2, H3, H4 and H5": "1 C at 1.09 to 1.10 Å", "S1 and S2": "1 C at 1.70 to 1.73 Å and 1 Ni at 2.13 to 2.15 Å (C–S–Ni 103 to 106°)"}, "lowest_mixture_of_other_formulas": [{"formula": "C", "share_of_atoms": 0.31}, {"formula": "(NH4)2S", "space_group": "Fm-3m", "share_of_atoms": 0.284, "formation_energy_eV_per_atom": -0.377, "structure_is_from": "OQMD"}, {"formula": "C3H6N6", "space_group": "P2_1/c", "share_of_atoms": 0.172, "formation_energy_eV_per_atom": -0.23}, {"formula": "(NH4)2S5", "space_group": "P2_1/c", "share_of_atoms": 0.129, "formation_energy_eV_per_atom": -0.3, "structure_is_from": "the Materials Project"}, {"formula": "NiS2", "space_group": "Pa-3", "share_of_atoms": 0.103, "formation_energy_eV_per_atom": -0.46, "structure_is_from": "the Materials Project"}], "energy_above_that_mixture_meV_per_atom": 249}, "measured": ["Measured at 295 K: a = 15.381 Å, b = 13.623 Å, c = 7.464 Å and β = 106.16° (Bigoli et al., Chemical communications (Cambridge, England), 2001; COD 7125484). The relaxed volume is 5.2% smaller. In the measured cell, the relaxed fractional coordinates put every atom but H within 0.15 Å of its measured place, and every H within 0.41 Å. A measured place of H is often rough, above all where it was found with X-rays, which hardly see H and put it too near the atom that it is bonded to. One C atom's nearest N in the measured crystal lies at 1.29 Å, and in the relaxed one those two lie 1.32 Å apart. One C atom's nearest C in the measured crystal lies at 1.43 Å, and in the relaxed one those two lie 1.46 Å apart. Either the calculation or the measurement may be at fault, since published coordinates are often much less sure than the cell."], "notes_on_the_results": {"notes": ["DFT reaches this structure both by itself and after a learned potential has taken the relaxation's first steps. No distortion of lower symmetry was looked for, except any that an order of spins or orbitals brings, so the crystal may be unstable against one.", "Its volume ends 5% smaller than in the measured structure from which it began. The calculation leaves out thermal and zero-point expansion.", "The strongest bonds, judged by their lengths, form separate NiC₁₀N₄H₁₀S₄ groups, and the shortest contact between those is N–H at 2.40 Å. Between atoms other than H it is C–N at 3.26 Å.", "No moments survive from a start with parallel spins.", "The band gap is indirect, from the zone-boundary point k = (1, 0, 0) to a point near k = (0.4, 0, −0.45). The least direct gap lies at the zone-boundary point k = (1, 0, 0). Here k is in the reciprocal axes of the conventional cell.", "In our tests on crystals of molecules, so narrow a gap in r²SCAN+rVV10 was typically 40 to 50% narrower than HSE06's."]}, "run_times": {"relaxation_and_ground_state": ["The learned potential PET-OMat, first guess at the structure, which DFT may not use (58 atoms): 24 s on 4 vCPUs (AMD EPYC).", "r²SCAN+rVV10 single point, 2 runs (58 atoms, spin-polarised): 12 s (18 k-points) and 12 s (12 k-points) on 16 vCPUs.", "r²SCAN+rVV10 relaxation, 5 runs (58 atoms): from 16 s (12 k-points, 9 steps) to 35 s (24 k-points, 16 steps) on 16 vCPUs, summing to 1.9 min.", "r²SCAN+rVV10 single point with band energies, 2 runs (58 atoms, 18 k-points): 26 s (bands at 62 k-points) and 36 s (bands at 45 k-points) on 16 vCPUs (Intel Xeon).", "Together these used 55 vCPU-minutes."]}}